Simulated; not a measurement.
{"material": "AlSb/CdSe on GaSb(110)", "family": "junctions between semiconductors of different families", "design": {"substrate": "GaSb", "face": "110", "first": "AlSb", "second": "CdSe"}, "junction": "AlSb/CdSe on GaSb(110)", "substrate": "GaSb", "face": "110", "method": "VASP. Each layer is strained to the substrate's lattice and relaxed in r²SCAN+rVV10. Its band edges are HSE06's, plus the shift that spin–orbit coupling gives the valence edge in r²SCAN. A superlattice of the two, relaxed in r²SCAN, lines them up. An alloy's conduction edge is the centre of its lowest unfolded valley.", "check_against_measurements": {"summary": "Against 14 measured junctions between families, the barrier for holes missed by 0.38 eV on average and by up to 0.75. Ten have germanium or its tin alloy as one side, six of them from one laboratory, and all ten steps came out too large in size. Only two join a III–V to a II–VI, and both came out about 0.2 eV too small. The other two, with silicon and copper chloride, came out 0.6 eV too small, and silicon-rich layers were left out of these rules after that was seen. Ten were measured on (001), where the offset depends on the interface's make-up, and all were calculated on (110). Barriers for electrons missed by 0.34 on average, their changes were no better than predicting none, and the gaps weren't scored.", "properties": {"barrier for holes": {"bar": "missed, with values 0.38 eV off on average against a bar of 0.34, though its error in a change is 0.17 where predicting no change has 0.49", "least_change_taken_as_resolved": "0.65 eV"}}, "failed": {"barrier for electrons": "an error in a change of 0.34 eV, against a bar of 0.17 and 0.33 for predicting no change"}}, "limits": "The atoms are at rest and the interfaces abrupt. Each layer is taken as coherent and uniform, whether or not it could be grown so. This method's gaps are mostly too small, by up to about 0.3 eV in cubic III–V compounds, 0.5 in cubic II–VI ones and 0.9 in ZnO, so it can close a narrow gap that is really open. Real interfaces between families mix and dope each other, which is left out.", "definition": "A barrier is the step in energy that a carrier meets in passing from the first layer into the second, as the mean of the superlattice's two interfaces. For electrons it is the second layer's conduction edge less the first's, and for holes the first layer's valence edge less the second's.", "barriers_eV": {"HSE06": {"electrons": -1.278, "holes": 1.156}, "HSE06 with spin–orbit coupling": {"electrons": -1.278, "holes": 1.234}}, "alignment_as_calculated": "of type II, with electrons in the second layer and holes in the first, whose edges lie 0.15 eV apart (within the method's error of touching)", "first_layer": {"material": "AlSb", "cell": "four atoms", "unstrained_a_by_Vegards_law_A": 6.165, "mean_strain_in_plane_percent": -0.91, "strain_along_growth_axis_percent": 0.58, "mean_tensile_stress_in_plane_GPa": -1.1, "mean_bond_lengths_A": {"Al–Sb": 2.659}, "band_gap_eV": {"HSE06": 1.627, "HSE06 with spin–orbit coupling": 1.433}, "HSE06_valleys_above_conduction_edge_eV": {"X": [0.08, 0.08, -0.0], "Δ": [0.07, 0.07, 0.0], "L": [0.34, 0.34, 0.2, 0.2], "Γ": [0.64]}, "r2SCAN_splitting_of_top_two_valence_bands_eV": 0.077, "structure_before_relaxing": {"cell_A": [[4.32, 0.0, 0.0], [0.0, 6.109, 0.0], [0.0, 0.0, 4.383]], "symbols": ["Al", "Sb", "Al", "Sb"], "positions_A": [[0.0, 0.0, 1.096], [0.0, 1.527, 3.287], [2.16, 3.054, 3.287], [2.16, 4.582, 1.096]]}, "structure_after_relaxing": {"cell_A": [[4.32, 0.0, 0.0], [0.0, 6.109, 0.0], [0.0, 0.0, 4.385]], "symbols": ["Al", "Sb", "Al", "Sb"], "positions_A": [[-0.0, 0.007, 1.096], [0.0, 1.52, 3.288], [2.16, 3.062, 3.288], [2.16, 4.575, 1.096]]}}, "second_layer": {"material": "CdSe", "cell": "four atoms", "unstrained_a_by_Vegards_law_A": 6.115, "mean_strain_in_plane_percent": -0.1, "strain_along_growth_axis_percent": 0.06, "mean_tensile_stress_in_plane_GPa": -0.1, "mean_bond_lengths_A": {"Cd–Se": 2.647}, "band_gap_eV": {"HSE06": 1.505, "HSE06 with spin–orbit coupling": 1.389}, "HSE06_valleys_above_conduction_edge_eV": {"Γ": [0.0], "L": [1.85, 1.85, 1.85, 1.85], "X": [2.47, 2.47, 2.47], "Δ": [2.58, 2.58, 2.57]}, "r2SCAN_splitting_of_top_two_valence_bands_eV": 0.003, "structure_before_relaxing": {"cell_A": [[4.32, 0.0, 0.0], [0.0, 6.109, 0.0], [0.0, 0.0, 4.327]], "symbols": ["Cd", "Se", "Cd", "Se"], "positions_A": [[0.0, 0.0, 1.082], [0.0, 1.527, 3.245], [2.16, 3.054, 3.245], [2.16, 4.582, 1.082]]}, "structure_after_relaxing": {"cell_A": [[4.32, 0.0, 0.0], [0.0, 6.109, 0.0], [0.0, 0.0, 4.327]], "symbols": ["Cd", "Se", "Cd", "Se"], "positions_A": [[0.0, 0.0, 1.082], [0.0, 1.527, 3.245], [2.16, 3.054, 3.245], [2.16, 4.582, 1.082]]}}, "superlattice_before_relaxing": {"cell_A": [[4.32, 0.0, 0.0], [0.0, 6.109, 0.0], [0.0, 0.0, 34.845]], "symbols": ["Al", "Sb", "Al", "Sb", "Al", "Sb", "Al", "Sb", "Al", "Sb", "Al", "Sb", "Al", "Sb", "Al", "Sb", "Cd", "Se", "Cd", "Se", "Cd", "Se", "Cd", "Se", "Cd", "Se", "Cd", "Se", "Cd", "Se", "Cd", "Se"], "positions_A": [[0.0, 0.007, 1.096], [0.0, 1.52, 3.288], [2.16, 3.062, 3.288], [2.16, 4.575, 1.096], [0.0, 0.007, 5.481], [0.0, 1.52, 7.673], [2.16, 3.062, 7.673], [2.16, 4.575, 5.481], [0.0, 0.007, 9.865], [0.0, 1.52, 12.058], [2.16, 3.062, 12.058], [2.16, 4.575, 9.865], [0.0, 0.007, 14.25], [0.0, 1.52, 16.442], [2.16, 3.062, 16.442], [2.16, 4.575, 14.25], [0.0, -0.0, 18.62], [0.0, 1.527, 20.784], [2.16, 3.054, 20.784], [2.16, 4.582, 18.62], [0.0, -0.0, 22.947], [0.0, 1.527, 25.11], [2.16, 3.054, 25.11], [2.16, 4.582, 22.947], [0.0, -0.0, 27.273], [0.0, 1.527, 29.437], [2.16, 3.054, 29.437], [2.16, 4.582, 27.273], [0.0, -0.0, 31.6], [0.0, 1.527, 33.763], [2.16, 3.054, 33.763], [2.16, 4.582, 31.6]]}, "superlattice_after_relaxing": {"cell_A": [[4.32, 0.0, 0.0], [0.0, 6.109, 0.0], [0.0, 0.0, 34.845]], "symbols": ["Al", "Sb", "Al", "Sb", "Al", "Sb", "Al", "Sb", "Al", "Sb", "Al", "Sb", "Al", "Sb", "Al", "Sb", "Cd", "Se", "Cd", "Se", "Cd", "Se", "Cd", "Se", "Cd", "Se", "Cd", "Se", "Cd", "Se", "Cd", "Se"], "positions_A": [[-0.0, 0.156, 1.074], [-0.0, 1.717, 3.248], [2.16, 3.26, 3.329], [2.16, 4.753, 1.147], [-0.0, 0.203, 5.45], [0.0, 1.716, 7.648], [2.16, 3.257, 7.7], [2.16, 4.772, 5.513], [0.0, 0.202, 9.839], [0.0, 1.717, 12.026], [2.16, 3.258, 12.089], [2.16, 4.77, 9.89], [0.0, 0.206, 14.209], [0.0, 1.698, 16.392], [2.16, 3.211, 16.464], [2.16, 4.771, 14.291], [0.0, -0.064, 18.5], [0.0, 1.305, 20.789], [2.16, 2.828, 20.737], [2.16, 4.426, 18.572], [0.0, -0.208, 22.962], [-0.0, 1.316, 25.125], [2.16, 2.854, 25.082], [2.16, 4.364, 22.903], [-0.0, -0.2, 27.301], [-0.0, 1.31, 29.481], [2.16, 2.846, 29.421], [2.16, 4.37, 27.258], [-0.0, -0.226, 31.647], [-0.0, 1.372, 33.811], [2.16, 2.99, 33.883], [2.16, 4.359, 31.594]]}, "run_times": ["r²SCAN+rVV10 relaxation of a strained layer in VASP, 2 runs (4 atoms): 61 to 119 s each on 16 vCPUs (Intel Xeon).", "r²SCAN and HSE06 levels of a strained layer in VASP, 2 runs (4 atoms): 63 to 101 s each on 16 vCPUs (Intel Xeon).", "r²SCAN levels of a strained layer, without and with spin–orbit coupling, in VASP, 2 runs (4 atoms): 42 to 48 s each on 16 vCPUs (Intel Xeon).", "r²SCAN relaxation of the superlattice in VASP (32 atoms): 1,206 s on 16 vCPUs (AMD EPYC)."]}